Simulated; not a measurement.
{"material": "anatase TiO₂ with 2 Y for Ti and 1 O vacancy in 16 formula units, in the lowest arrangement found, stress-free", "wanted": "its permittivity, soft modes and gap, as a capacitor's dielectric", "series": ["anatase TiO₂ with 2 M for Ti and 1 O vacancy in 16 formula units, in the lowest arrangement found, stress-free: M changes", "anatase TiO₂ with n times 2 Y for Ti and 1 O vacancy, in the lowest arrangement found, stress-free: the share changes", "anatase TiO₂ with 2 Y for Ti in 16 formula units, made neutral, in the lowest arrangement found, stress-free: what makes it neutral changes"], "method": "Plane-wave PAW DFT in VASP 6.6.1 (a patched build, r10), at 0 K and without spin, in a neutral periodic cell, Ti₁₄Y₂O₃₁. It has a cutoff of 600 eV, mostly the GW potentials, a correction for Pulay stress, and 4 k-points, moved a quarter of a step off Γ. The learned potential PET-MAD relaxed all 49 distinct arrangements of the added and missing atoms. It then searched for distortions from 222 shaken starts, and PBEsol relaxed its lowest 3 minima and went on from the lowest. The arrangements had two searches, of which the second and longer favoured symmetric ones, and replaced the first only if PBEsol put it 3 meV per formula unit lower. Each functional relaxed the atoms and the lattice itself, and went on downhill wherever a vibration at Γ was unstable, alone or with a strain, whose stiffness was taken from the learned potential. So only distortions with this cell's period were tried. Force constants are by central differences: along all 138 directions in PBEsol, and along the soft and polar ones (25 in r²SCAN+rVV10 and 32 in the LDA) in the others, with PBEsol's between the rest. Optical permittivities and Born charges are by perturbation theory, which VASP doesn't have for meta-GGAs. So each permittivity that is labelled r²SCAN+rVV10 has that functional's structure and forces, but PBEsol's optical part and Born charges on that structure. For fields of 1 MV/cm, the atoms are relaxed at fixed strain under the field's forces on their zero-field Born charges, with the symmetry that the field leaves. Gaps are on a finer mesh through Γ. A hybrid's is for the r²SCAN+rVV10 structure, as PBEsol's gap there plus the hybrid's change from it on a coarse mesh. The dielectric-dependent hybrid is PBE0 with its share of exact exchange set to 1 over PBEsol's mean optical permittivity there.", "definitions": "Permittivities are relative and at fixed strain, for one domain with classical ions at 0 K, and have no part from moving walls, hopping defects or carriers. a, b and c are the conventional axes of the ideal anatase structure, as this cell deforms them. Where it shears them, values along a, b and c are along the three perpendicular directions that lie nearest to them. A mean is a third of the trace. A numerical range is for every force constant being 0.1 eV/Å² stiffer or softer, and a permittivity is given as over a value where a direction that carries a dipole is too flat to resolve. The permittivity between two fields is the change in electric displacement over the change in field, each applied to the relaxed cell. An axis's soft mode is the lowest transverse vibration that gives at least a tenth of the ions' permittivity along it, or else the one that gives most. Where several give about a tenth, a slight change in the forces can change which that is. A negative frequency is an imaginary one. A polar distortion is one that allows a polarisation which the ions on their ideal sites wouldn't, and may be only a dopant's off-centring. Shifts are from the nearest ideal sites, less the anions' mean shift. Their polarisation has no part from the electrons, and includes that of the atoms that move around a dopant or vacancy, which isn't ferroelectricity. Space groups hold within 0.012 Å, and coordinations are Hoppe's effective ones. A cell's framework is the bonds of the cations on Ti's sites, up to 1.3 times each one's mean length. The cell counts as its phase while it keeps most of the ideal framework's bonds, gains few others, and keeps roughly its shape, so it may be tilted, distorted, or rebuilt around a dopant.", "known_errors": ["Against measurements, where the first method is judged by marks that were set beforehand. In these checks alone, a cell with any polar distortion counts as having a 1/ε of 0, since none of the measured crystals is ferroelectric.", "1/ε of rutile, anatase, SnO₂ and GeO₂ at room temperature, in r²SCAN+rVV10, PBEsol and the LDA: 7 values are off by a mean 27%, 31% and 21%, or with signs −23%, −31% and −19% (mark 20%). That misses.", "1/ε of rutile, titanates and BaZrO₃ under 50 K, in r²SCAN+rVV10, PBEsol and the LDA: 6 values are off by a mean 32%, 49% and 31%, or with signs −27%, −49% and −2.7% (mark 20%). That misses.", "1/ε between undoped oxides or their axes, in r²SCAN+rVV10, PBEsol and the LDA: 20 changes are off by 23%, 24% and 26% of their mean size (mark 50%); the sign is right in 20, 20 and 20 of 20 (mark 80%). That passes. Scored again afterwards, with each polar cell's own permittivity: 20 changes are off by 24%, 26% and 26% of their mean size; the sign is right in 20, 19 and 20 of 20.", "1/ε with doping or alloying, in rutile, perovskites and MgO, where Al in rutile has only a sign, in r²SCAN+rVV10, PBEsol and the LDA: 7 changes are off by 132%, 122% and 136% of their mean size (mark 50%); the sign is right in 8, 5 and 7 of 10 (mark 80%). That misses. Scored again afterwards, with each polar cell's own permittivity: 7 changes are off by 62%, 72% and 63% of their mean size; the sign is right in 8, 6 and 7 of 10.", "SrTiO₃'s permittivity between ±1 MV/cm at room temperature, from a fit that is probably extrapolated, and which of two directions in rutile a field lowers more, in r²SCAN+rVV10, PBEsol and the LDA: 1 value is off by 39%, 54% and 17%, or with signs 39%, 54% and 17% (mark 30%); the sign is right in 1, 1 and 1 of 1 (mark 100%). That misses.", "Undoped oxides' soft modes at room temperature, in r²SCAN+rVV10, PBEsol and the LDA: 11 values are off by a mean 17%, 27% and 15%, or with signs −14%, −27% and −9% (mark 15%). That misses.", "Undoped oxides' lattice constants at room temperature, in r²SCAN+rVV10, PBEsol and the LDA: 12 values are off by a mean 0.2%, 0.3% and 1.2%, or with signs −0.2%, −0.3% and −1.2% (mark 0.5%). That passes.", "Undoped oxides' optical permittivity, which for the first method is PBEsol's on its structure, in r²SCAN+rVV10, PBEsol and the LDA: 7 values are off by a mean 15%, 16% and 15%, or with signs 15%, 16% and 15% (mark 10%). That misses.", "Undoped oxides' gaps, mostly optical ones, in HSE06, the dielectric-dependent hybrid, r²SCAN+rVV10, PBEsol and the LDA: 18 values are off by a mean 8%, 6%, 29%, 42% and 40%, or with signs −2.6%, 3.0%, −29%, −42% and −40% (mark 10%); 11 changes are off by 38%, 20%, 38%, 48% and 43% of their mean size (mark 50%); the sign is right in 10, 11, 10, 9 and 10 of 11 (mark 80%). That passes.", "A ferroelectric cell's permittivity is that of one frozen domain. So a dopant or strain that makes it more polar can lower it here, and yet raise it at room temperature, by bringing the Curie point nearer. No such permittivity has a check against measurements.", "A finer k-mesh moved a soft mode's force constant by up to 0.1 eV/Å² in rutile, anatase and SrTiO₃, which is about 3% of a permittivity of 100, and 30% of one of 1,000. Equivalent axes can differ by as much. Four cases were repeated whole on finer meshes, which moved their gaps by under 1%.", "In the first 63 repeats in Quantum ESPRESSO, with other potentials, PBEsol's 1/ε differed by a median 3%. Soft crystals differed more: KTaO₃'s permittivity was about 330 here and 2,500 there, and BaO's 109 and 75.", "A doped cell is one arrangement, and not an average over them. So the arrangement, and the cell's shape, can decide the sign of a change, and of a trend with the share.", "The learned potential slightly favours polar forms. Of the first 135 cells that were searched again from another seed, two ended lower, by 1 and 4 meV per formula unit. "], "doubts": ["Some of these results are doubtful; see the notes after them."], "static_permittivity_along_a_b_c": {"PBEsol": [54.4, 46.6, 26.8]}, "mean_static_permittivity": {"PBEsol": 42.6}, "optical_permittivity_along_a_b_c": {"PBEsol": [6.13, 5.83, 5.6]}, "along a (the most polarisable axis in PBEsol)": {"static_permittivity's_numerical_range": {"PBEsol": [53.0, 56.3]}}, "its_share_of_the_ions'_permittivity": {"PBEsol": [0.12, 0.1, 0.1]}, "space_group": {"r²SCAN+rVV10": "P1, with a polar distortion", "PBEsol": "P1, with a polar distortion", "LDA": "Pm, whose arrangement is itself polar"}, "a_b_c_A": {"PBEsol": [3.801, 3.808, 9.912]}, "angles_deg": {"PBEsol": [89.9, 89.9, 90.0]}, "notes_on_the_results": {"doubts": ["From some starts the learned potential relaxed the anatase cell into another structure, which it put about 20 meV per formula unit lower, so that cell is probably only metastable.", "In the LDA a vibration that carries a dipole is so soft that the static permittivity along a (the most polarisable axis in PBEsol) is uncertain by more than 20%.", "The cell has a polar distortion in r²SCAN+rVV10 and PBEsol but not in the LDA, so their static permittivities may lie on opposite sides of a polar instability.", "In r²SCAN+rVV10 and PBEsol a field of 1 MV/cm seems to switch the cell to another polarisation or form, which may even lie slightly lower, so the permittivity between the fields includes that jump, and may not be reversible.", "In r²SCAN+rVV10, PBEsol and the LDA the cell is polar, so its permittivity may be a frozen ferroelectric's, and far from that at room temperature."]}, "run_times": ["a search with the learned potential PET-MAD (47 atoms): 441 s on 16 vCPUs (AMD EPYC).", "a search with the learned potential PET-MAD (47 atoms): 772 s on 32 vCPUs (AMD EPYC).", "PBEsol relaxation in VASP, 4 runs (47 atoms): 226 to 538 s each on 32 vCPUs (AMD EPYC).", "PBEsol forces on displaced atoms in VASP, 11 runs (47 atoms): 1,280 to 2,729 s each on 32 vCPUs (AMD EPYC, Intel Xeon).", "r²SCAN+rVV10 relaxation in VASP, 2 runs (47 atoms): 821 to 1,532 s each on 32 vCPUs (AMD EPYC, Intel Xeon).", "PBEsol permittivity and Born charges by perturbation theory in VASP, 2 runs (47 atoms): 1,628 to 1,936 s each on 32 vCPUs (AMD EPYC).", "r²SCAN+rVV10 forces on displaced atoms in VASP, 7 runs (47 atoms): 1,035 to 2,293 s each on 32 vCPUs (AMD EPYC, Intel Xeon).", "r²SCAN+rVV10 relaxation under constant forces in VASP, 6 runs (47 atoms): 564 to 1,644 s each on 32 vCPUs (AMD EPYC, Intel Xeon).", "r²SCAN+rVV10 levels on a fine mesh in VASP (47 atoms): 1,039 s on 32 vCPUs (AMD EPYC).", "PBEsol relaxation under constant forces in VASP, 2 runs (47 atoms): 374 to 980 s each on 32 vCPUs (AMD EPYC, Intel Xeon).", "PBEsol levels on a fine mesh in VASP, 2 runs (47 atoms): 934 to 1,125 s each on 32 vCPUs (AMD EPYC).", "LDA relaxation in VASP (47 atoms): 569 s on 32 vCPUs (AMD EPYC).", "LDA forces on displaced atoms in VASP, 4 runs (47 atoms): 163 to 1,883 s each on 32 vCPUs (AMD EPYC, Intel Xeon).", "LDA permittivity and Born charges by perturbation theory in VASP (47 atoms): 1,623 s on 32 vCPUs (AMD EPYC).", "LDA relaxation under constant forces in VASP (47 atoms): 533 s on 32 vCPUs (AMD EPYC).", "LDA levels on a fine mesh in VASP (47 atoms): 970 s on 32 vCPUs (AMD EPYC).", "HSE06 single point in VASP (47 atoms): 1,367 s on 32 vCPUs (AMD EPYC).", "dielectric-dependent hybrid single point in VASP (47 atoms): 1,379 s on 32 vCPUs (AMD EPYC).", "a relaxation with the learned potential PET-MAD (47 atoms): 62 s on 8 vCPUs (Intel Xeon)."]}